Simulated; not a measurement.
{"formula": "La5Si4", "space_group": "P4_12_12", "property": "a calculation that gave no result", "of": {"calculation": "the Boltzmann equation for a metal", "settings": {"spin-orbit": false, "functional": "r2SCAN"}}, "method": {"name": "An attempt at harmonic phonons and their coupling to the electrons by linear response in r²SCAN, without spin–orbit coupling, and then at the Boltzmann equation", "program": "dft"}, "caution": "The crystal's structure or ground state is in some doubt; see the notes after the results.", "structure": {"cell": {"a": 8.048, "c": 15.755}, "sites": [["La", "4a", 0.1924, 0.1924, 0], ["La", "8b", 0.011, 0.6206, 0.697], ["La", "8b", 0.0225, 0.1261, 0.6255], ["Si", "8b", 0.0797, 0.2895, 0.809], ["Si", "8b", 0.1705, 0.8042, 0.9565]], "relaxed_in": "r²SCAN", "starting_structure": "a measured one from the Crystallography Open Database"}, "ground_state": {"method": "r²SCAN", "program": "dft", "energy_above_hull_meV_per_atom": 6, "magnetic_order": "ferromagnetic", "kind_of_order_is_decided_in_this_method": false}, "notes_on_the_results": {"notes": ["No value is given. The ground state has moments, which a run in PBEsol didn't keep, and this calculation is of the crystal without them. The calculation needed more memory than a run is given here. The run wasn't on the structure given, but on the one to which it relaxes again in r²SCAN without moments.", "The remaining notes are on the crystal's structure and ground state.", "The magnetic order is undecided, since the lowest states are too close to rank with confidence. DFT often gives a metal weak moments that the real one lacks, so this one's may not be real."]}, "run_times": {"this_calculation": ["r²SCAN single point (36 atoms, 8 k-points): 24 s on 4 vCPUs (Intel Xeon).", "r²SCAN single point (36 atoms, 100 k-points): 24 s on 16 vCPUs (AMD EPYC).", "r²SCAN relaxation (36 atoms, 75 k-points, 5 steps): 36 s on 16 vCPUs (AMD EPYC).", "r²SCAN DFPT electron–phonon coupling with its ground state, Boltzmann resistivity and Eliashberg equations, out of memory (36 atoms, 54 k-points, 2-point q-mesh): 25 min on 60 vCPUs (Intel Xeon).", "r²SCAN DFPT electron–phonon coupling with its ground state, Boltzmann resistivity and Eliashberg equations, out of memory (36 atoms, 54 k-points, 2-point q-mesh): 13 h on 60 vCPUs (Intel Xeon).", "Together these used 818 vCPU-hours."]}}